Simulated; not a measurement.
{"material": "amorphous Y₀.₈Ga₀.₂O₁.₅ on GaN", "family": "amorphous insulators on GaN and silicon carbide", "design": {"channel": "GaN", "host": "Y", "guest": "Ga", "share": 0.2, "nitrogen": 0}, "what": "band alignment of amorphous Y₀.₈Ga₀.₂O₁.₅ on GaN(0001)", "method": "The line-up is the mean of 10 stacks in r²SCAN, and the insulator's edges are the median of 6 vibrating cells in dielectric-dependent PBE0. All were quenched with the learned potential PET-MAD. The channel's edges are HSE06's, with spin–orbit coupling. The code is our DFT code, but for the channel's lattice and spin–orbit shift and the permittivity, which are VASP's. The interfaces are abrupt, with no interlayer. A stack has a gap if r²SCAN gives it over 0.3 eV at its one k-point. The others are averaged in, and the barriers are unsound if they are the majority. The optical permittivity is from r²SCAN in VASP.", "check_against_measurements": {"summary": "Barriers for holes were compared with 18 photoemission values from three groups, mostly of simple oxides on GaN. A change of insulator within one group's values was 0.63 eV off, against 1.03 eV for predicting no change, but among the metal oxides alone it was hardly better than predicting no change. Barriers for electrons failed the same check (1.6 eV off, no better than no change), and oxynitrides, the interface's own dipole and the other properties are unchecked.", "properties": {"barrier for holes": {"bar": "missed, with an error in a change of 0.63 eV, where 0.5 was allowed and predicting no change gives 1.03", "least_change_taken_as_resolved": "0.65 eV"}}, "failed": {"barrier for electrons": "an error in a change of 1.63 eV, against a bar of 0.50 and 1.60 for predicting no change"}}, "known_limit": "Against 12 measured cases on GaN and SiC, ten of this method's conduction edges were within about 0.8 eV, as often high as low. MgO's was about 3 eV too low, and that of an oxide of Al and Ti 1.5 eV too high. So a change in the barrier for electrons between insulators was no better than predicting none.", "caveats": ["By our own rule, a cell is partly crystallised if its cations' strongest Bragg peak is over half a perfect crystal's. Glassy ones have 0.15 to 0.4 of it, and some lie between.", "The hybrid's gaps of these glasses can miss those of real films by about 2 eV either way. Silica's is 9.9 eV against a measured 8.9 (Afanas'ev and Stesmans, 2000), and MgO's barriers on GaN are 2.3 eV for holes and 0.1 for electrons, against a measured 1.2 and 2.8 (Supardan and colleagues, 2019)."], "percent_of_stacks_with_a_gap": 100.0, "channel_gap_ev": 3.154, "values": {"electron_barrier_ev": 1.218, "hole_barrier_ev": 1.163, "insulator_gap_ev": 5.535, "density_g_cm3": 5.003, "optical_permittivity": 3.707}, "standard_errors_of_sampling": {"electron_barrier_ev": 0.091, "hole_barrier_ev": 0.075, "insulator_gap_ev": 0.07, "density_g_cm3": 0.042, "optical_permittivity": 0.022}, "partly_crystallised_but_counted_with_the_rest": {"stacks": "0 of 10", "cells_of_the_glass": "0 of 6"}, "definitions": "The barrier for holes is the channel's valence edge less the insulator's, and that for electrons is the insulator's conduction edge less the channel's. By our own rule, the glass's valence edge passes over one filled level for every 20 anions, which in oxides usually puts it 0.2 to 0.7 eV under the highest, and with nitrogen can put it further. Its conduction edge passes over up to as many empty levels that are spread over fewer than ten atoms.", "run_times": ["r²SCAN and HSE06 on the channel's crystal in our DFT code (4 atoms): 11 s on 16 vCPUs (Intel Xeon).", "melt, quench and vibrations of the glass with PET-MAD, 6 runs (100 atoms): 1,269 to 1,953 s each on 4 vCPUs (AMD EPYC).", "r²SCAN relaxation of the glass in our DFT code, 6 runs (100 atoms): 99 to 642 s each on 16 vCPUs (AMD EPYC, Intel Xeon).", "levels of the glass in our DFT code, once with HSE06 and twice with dielectric-dependent PBE0, 6 runs (100 atoms): 203 to 307 s each on 16 vCPUs (AMD EPYC).", "melt and quench of the insulator on the channel with PET-MAD, 10 runs (287 atoms): 715 to 1,841 s each on 16 vCPUs (AMD EPYC, Intel Xeon).", "r²SCAN relaxation of the stack in our DFT code, 10 runs (377 atoms): 333 to 1,041 s each on 16 vCPUs (AMD EPYC, Intel Xeon)."]}